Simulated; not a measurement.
{"series": "cyclo[CH2CH2CHCHCH2CHCHCH]* → cyclo[CH2CHCHCHCH2CHCHCH]* + H*, on the clean faces of conductors", "what_changes": "the face", "about": "These values are gathered from the members' own records, and the series may have further members that aren't given here. A pair of members is compared in the methods that have both. The methods disagree on it if two put it in opposite orders, each by more than any stated margin, and it's otherwise too close to tell if one is within that margin. Signs are counted likewise. A percentage is null where the mean size is within the margin. Agreement between methods doesn't show that they're right.", "quantities": [{"quantity": "the reaction's energy, in eV", "methods_and_checks": ["Plane-wave PAW DFT. rev-vdW-DF2 made the structures and vibrations, from starts that learned potentials proposed, and r²SCAN+rVV10, optB88-vdW and RPBE are single points on those structures. optB88-vdW is close kin to rev-vdW-DF2, so their agreement shows little, and RPBE has no dispersion, so it binds large fragments too weakly. A star marks what is adsorbed. Each fragment is alone in its cell on a clean face, where a film that grows is crowded and rough. Energies are electronic, with no zero-point energy unless they say so. Against 9 binding energies of H, O and small molecules on Ru, Rh and Ir, derived from measurements, the mean absolute error was 0.33 eV (29% of the mean size) in rev-vdW-DF2, 0.49 (43%) in r²SCAN+rVV10, 0.33 (29%) in optB88-vdW and 0.29 (25%) in RPBE. In rev-vdW-DF2, all of them were too strong. RPBE's error is mostly that of NH₃ and two alkanes, which it binds too weakly or not at all. In rev-vdW-DF2, 7 differences between them of over 0.2 eV (0.61 on average) were 25% off, and 100% had the right sign. So rev-vdW-DF2 missed our pass mark (0.2 eV and 25%, with differences under 50% off and 85% right in sign). Trends between faces are barely tested. No measured case had a halogen, a precursor or a large ligand, or was on Mo or a compound."], "members": [{"member": "PtSi(011)", "note": "cyclo[CH2CH2CHCHCH2CHCHCH]* moves an atom of the slab by 1.34 Å, so it doesn't simply lie on the face as that was cut.", "rev-vdW-DF2": -0.27, "r²SCAN+rVV10": -0.4, "optB88-vdW": -0.31, "RPBE": -0.41}, {"member": "Rh(111)", "rev-vdW-DF2": -0.43, "r²SCAN+rVV10": -0.5, "optB88-vdW": -0.34, "RPBE": -0.25}, {"member": "θ-CuAl₂(001)", "rev-vdW-DF2": 0.28, "r²SCAN+rVV10": 0.32, "optB88-vdW": 0.23, "RPBE": 0.19}], "agreement": {"margin": 0.05, "all methods but RPBE": {"on_each_member's_sign": {"agree": 3, "disagree": 0}, "on_each_pair's_order": {"agree": 2, "disagree": 0, "too_close_to_tell": 1}}, "all methods": {"on_each_member's_sign": {"agree": 3, "disagree": 0}, "on_each_pair's_order": {"agree": 2, "disagree": 1}}, "r²SCAN+rVV10 against rev-vdW-DF2": {"on_each_member's_sign": {"agree": 3, "disagree": 0}, "on_each_pair's_order": {"agree": 3, "disagree": 0}, "mean_difference": -0.0533, "mean_absolute_difference_as_percent_of_the_mean_size": 24.5, "mean_absolute_difference_in_changes_between_members_as_percent_of_their_mean_size": 23.9}, "optB88-vdW against rev-vdW-DF2": {"on_each_member's_sign": {"agree": 3, "disagree": 0}, "on_each_pair's_order": {"agree": 2, "disagree": 0, "too_close_to_tell": 1}, "mean_difference": 0.0, "mean_absolute_difference_as_percent_of_the_mean_size": 18.4, "mean_absolute_difference_in_changes_between_members_as_percent_of_their_mean_size": 19.7}, "RPBE against rev-vdW-DF2": {"on_each_member's_sign": {"agree": 3, "disagree": 0}, "on_each_pair's_order": {"agree": 2, "disagree": 1}, "mean_difference": -0.0167, "mean_absolute_difference_as_percent_of_the_mean_size": 41.8, "mean_absolute_difference_in_changes_between_members_as_percent_of_their_mean_size": 45.1}}}, {"quantity": "the barrier, as the rise from the reactants to the highest of them, the top and the products, in eV", "methods_and_checks": ["Plane-wave PAW DFT. rev-vdW-DF2 made the structures and vibrations, from starts that learned potentials proposed, and r²SCAN+rVV10, optB88-vdW and RPBE are single points on those structures. optB88-vdW is close kin to rev-vdW-DF2, so their agreement shows little, and RPBE has no dispersion, so it binds large fragments too weakly. A star marks what is adsorbed. Each fragment is alone in its cell on a clean face, where a film that grows is crowded and rough. Energies are electronic, with no zero-point energy unless they say so. Against 15 barriers of small molecules on Ru, Rh, Ir and NiAl, derived from measurements (three are those of functionals that match molecular beams, one of them RPBE), the mean absolute error was 0.41 eV (46% of the mean size) in rev-vdW-DF2, 0.50 (55%) in r²SCAN+rVV10, 0.35 (39%) in optB88-vdW and 0.16 (18%) in RPBE. On average rev-vdW-DF2 put the 7 from the gas 0.56 eV (77%) too low, the 5 splittings on the surface 0.29 eV (31%) too low and the 3 recombinations 0.28 eV (22%) too high. In rev-vdW-DF2, 29 differences between them of over 0.2 eV (0.87 on average) were 58% off, and 86% had the right sign. So rev-vdW-DF2 missed our pass mark (0.2 eV and 25%, with differences under 50% off and 85% right in sign). RPBE met it. Trends between faces are barely tested. No measured case had a halogen, a precursor or a large ligand, or was on Mo or a silicide."], "members": [{"member": "PtSi(011)", "note": "cyclo[CH2CH2CHCHCH2CHCHCH]* moves an atom of the slab by 1.34 Å, so it doesn't simply lie on the face as that was cut.", "rev-vdW-DF2": 0.88, "r²SCAN+rVV10": 0.92, "optB88-vdW": 0.89, "RPBE": 0.8}, {"member": "Rh(111)", "rev-vdW-DF2": 0.4, "r²SCAN+rVV10": 0.38, "optB88-vdW": 0.5, "RPBE": 0.55}, {"member": "θ-CuAl₂(001)", "rev-vdW-DF2": 1.21, "r²SCAN+rVV10": 1.37, "optB88-vdW": 1.17, "RPBE": 1.27}], "agreement": {"margin": 0.05, "all methods but RPBE": {"on_each_member's_sign": {"agree": 3, "disagree": 0}, "on_each_pair's_order": {"agree": 3, "disagree": 0}}, "all methods": {"on_each_member's_sign": {"agree": 3, "disagree": 0}, "on_each_pair's_order": {"agree": 3, "disagree": 0}}, "r²SCAN+rVV10 against rev-vdW-DF2": {"on_each_member's_sign": {"agree": 3, "disagree": 0}, "on_each_pair's_order": {"agree": 3, "disagree": 0}, "mean_difference": 0.06, "mean_absolute_difference_as_percent_of_the_mean_size": 8.8, "mean_absolute_difference_in_changes_between_members_as_percent_of_their_mean_size": 22.2}, "optB88-vdW against rev-vdW-DF2": {"on_each_member's_sign": {"agree": 3, "disagree": 0}, "on_each_pair's_order": {"agree": 3, "disagree": 0}, "mean_difference": 0.0233, "mean_absolute_difference_as_percent_of_the_mean_size": 6.0, "mean_absolute_difference_in_changes_between_members_as_percent_of_their_mean_size": 17.3}, "RPBE against rev-vdW-DF2": {"on_each_member's_sign": {"agree": 3, "disagree": 0}, "on_each_pair's_order": {"agree": 3, "disagree": 0}, "mean_difference": 0.0433, "mean_absolute_difference_as_percent_of_the_mean_size": 11.6, "mean_absolute_difference_in_changes_between_members_as_percent_of_their_mean_size": 28.4}}}]}